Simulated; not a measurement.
{"formula": "Sr2Ga2O5", "space_group": "Pbca", "property": "surface energy and band edges", "of": {"face": "(1 0 0)", "termination": "O (out of SrO), with Sr (out of SrO) at 0.16 Å, Ga at 0.47 Å, O at 0.97 Å, O at 1.15 Å, O at 1.96 Å, Ga at 2.35 Å, Sr2O2 at 2.51 Å, Ga at 2.68 Å, O at 3.07 Å, O at 3.88 Å, O at 4.05 Å, Ga at 4.56 Å and SrO at 4.85 Å beneath it as cut"}, "method": {"name": "r²SCAN on a slab", "program": "dft"}, "notes": ["The cut isn't flat, but goes round some atoms.", "The cut breaks 11.2 Sr–O (2.48 to 2.56 Å) and 3.7 Ga–O (1.84 Å) bonds per nm², for the two new faces together.", "The slab is bare and stoichiometric. A learned potential (PET-OMat) chose its cut and starting positions, from which r²SCAN relaxed it.", "The remaining notes are on the crystal's structure and ground state.", "The measured crystal that matches it was made under high pressure, and may be only metastable at normal pressure.", "The gap in r²SCAN is typically 20 to 30% too narrow, by our tests."], "caution": "Some of these results are doubtful; see the notes after them.", "values": {"surface_energy_J_per_m2": null, "ionisation_energy_eV": null, "electron_affinity_eV": null}, "structure": {"cell": {"a": 9.647, "b": 10.71, "c": 9.982}, "sites": [["Sr", "8c", 0.0061, 0.2489, 0.0056], ["Sr", "8c", 0.2487, 0.2275, 0.2458], ["Ga", "8c", 0.0378, 0.0303, 0.7361], ["Ga", "8c", 0.2329, 0.5046, 0.9659], ["O", "8c", 0.0106, 0.6925, 0.7334], ["O", "8c", 0.0903, 0.0617, 0.3588], ["O", "8c", 0.1086, 0.5606, 0.3808], ["O", "8c", 0.1927, 0.068, 0.628], ["O", "8c", 0.2434, 0.6742, 0.9869]], "relaxed_in": "r²SCAN", "starting_structure": "a measured one from the Crystallography Open Database", "slab": {"atoms": 144, "thickness_A": 19.3, "surface_cell": {"a": 9.98, "b": 10.71, "gamma": 90.0}}}, "ground_state": {"method": "r²SCAN", "program": "dft", "energy_above_hull_meV_per_atom": 0, "magnetic_order": "none"}, "notes_on_the_results": {"notes": ["More than 3.5 Å below the face, neighbouring atoms move 0.5 Å against each other as the slab relaxes, so it may no longer be a piece of this crystal. So its figures are unreliable, and none is given as a value."], "on_the_method": {"known_error": "None applies, since it gives no value."}}, "run_times": {"this_property": ["The learned potential PET-OMat, first guess at the structure, which DFT may not use (72 atoms): 11 s on 4 vCPUs (Intel Xeon).", "The learned potential PET-OMat, screening and relaxations of candidate slabs, 5 runs: from 9 s (at most 128 atoms) to 8.4 min (at most 200 atoms, 6 faces) on 16 vCPUs, summing to 17 min.", "r²SCAN relaxation in a fixed cell, 7 runs (4 k-points, cell with vacuum): from 40 s (72 atoms, 5 steps) to 4.3 min (216 atoms, 8 steps) on 16 vCPUs (AMD EPYC), summing to 15 min.", "r²SCAN single point, 12 runs: from 18 s (72 atoms, 18 k-points) to 3.5 min (216 atoms, 6 k-points, cell with vacuum) on 16 vCPUs (AMD EPYC), summing to 15 min.", "r²SCAN single point with band energies, 4 runs: from 14 s (72 atoms, 8 k-points, bands at 1 k-point) to 8.1 min (216 atoms, 6 k-points, bands at 12 k-points, cell with vacuum) on 16 vCPUs (AMD EPYC), summing to 20 min.", "HSE06 single point (72 atoms, 4 k-points): 30 s on 32 vCPUs (AMD EPYC).", "HSE06 single point, 2 runs (4 k-points, cell with vacuum): 1.7 min (72 atoms) and 7.2 min (144 atoms) on 16 vCPUs (AMD EPYC).", "Together these used 21 vCPU-hours.", "These runs were for 4 cuts of its faces together."]}}